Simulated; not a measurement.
{"formula": "NiF2", "space_group": "P4_2/mnm", "property": "the elastic constants, and the bulk, shear and Young's moduli", "method": {"name": "small strains, starting from the crystal as relaxed in rev-vdW-DF2", "program": "VASP 6.6.1", "run_in": "rev-vdW-DF2", "as_run": ["VASP strained the relaxed crystal, in rev-vdW-DF2."], "in_general": "The cell is strained slightly along each independent direction, its atoms are relaxed, and the elastic constants are read from the stresses, in the ground state's own method and magnetic order. The moduli are Hill's means for a dense polycrystal at 0 K. They say how a perfect crystal gives at first, and nothing of when it yields or breaks. Our DFT code, VASP or ABINIT gives the forces and stresses, and our own scripts fit the constants to them. Outside our DFT code they also relax the atoms, and they correct VASP's stress for its cutoff."}, "notes": ["VASP strained the relaxed crystal, in rev-vdW-DF2."], "caution": "Some of these results are doubtful; see the notes after them.", "values": {"bulk_modulus_in_GPa": 116, "shear_modulus_in_GPa": 38, "Young's_modulus_in_GPa": 102}, "structure": {"cell": {"a": 4.67, "c": 3.084}, "sites": [["Ni", "2a", 0, 0, 0], ["F", "4f", 0.303, 0.303, 0]], "relaxed_in": "rev-vdW-DF2", "starting_structure": "a measured one from the Crystallography Open Database"}, "notes_on_the_results": {"notes": ["Elastic constants in GPa (atoms relaxed under strains of about 1%, x along a and y in the plane of a and b): C₁₁ = 133, C₁₂ = 111, C₁₃ = 89.5, C₃₃ = 207, C₄₄ = 39.3, C₆₆ = 93.4.", "A polycrystal, by Hill's mean: bulk modulus 116 GPa, shear modulus 37.8 GPa, Young's modulus 102 GPa, Poisson's ratio 0.35. The crystal is so anisotropic that the mean is only a rough guide, since Reuss's and Voigt's bounds put the shear modulus between 29.0 and 46.6 GPa."]}, "run_times": {"this_calculation": ["The learned potential PET-OMat, finite-difference Hessian to precondition DFT's relaxation, 5 runs (6 atoms): 12 to 15 s each on 4 vCPUs (AMD EPYC), summing to 64 s.", "VASP, rev-vdW-DF2 relaxation in a fixed cell for the elastic constants, 5 runs (6 atoms, 252 k-points, spin-polarised): from 77 s (2 steps) to 3.4 min (3 steps) on 16 vCPUs, summing to 12 min.", "Together these used 3.2 vCPU-hours."]}}